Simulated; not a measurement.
{"formula": "BaPr2Sc2O7", "space_group": "P4_2/mnm", "property": "point defect", "of": {"defect": "Zr on Sc's site"}, "method": {"name": "r²SCAN supercell at one k-point, searched from several starting structures in PBEsol, corrected for its size, and set against HSE06's band edges", "program": "VASP 6.6.1, with our DFT code for the band edges and the permittivity, and pydefect 0.10.1 for the correction"}, "notes": ["Charges from +1 to −1 were calculated, in a supercell of 192 atoms whose images lie 11.6 Å apart. There, at one mean-value k-point, away from Γ, VASP relaxed ten defect structures with PBEsol, and then, with r²SCAN, the best at each charge that the defect held. A relaxation stops, often at its first step in the second functional, once it is predicted to gain under 4 meV more in the first or 8 meV in the second, and that gain is counted. One that runs out of steps may have up to 50 meV left. The size correction (after Kumagai and Oba) uses a static permittivity of 21.", "Aligned by the mean electrostatic potential, HSE06's valence-band top lies 0.71 eV below r²SCAN's, and its conduction-band bottom 0.33 eV above r²SCAN's, whose gap is 4.13 eV with the supercell's settings. The 4f electrons of Pr are held in the core, so any band edge, level or trapping that they would bring is left out. Unless it is said below, a deep level stays put while those edges move, so its depth changes by that edge's shift.", "The competing phases have Pr only as trivalent, so a real phase with another valence could raise the defect's least cost.", "The remaining notes are on the crystal's structure and ground state.", "Pr is calculated as trivalent, with its 4f electrons held in the core, so their moment and levels are left out. Its PAW file is pslibrary's, regenerated with an added f projector that was set by agreement with VASP.", "Pr's filled 4f level can really lie above the anions' bands, and narrow the gap greatly.", "The gap in r²SCAN is usually too narrow, unless a real 4f level lies inside it."], "caution": "Some of these results are doubtful; see the notes after them.", "structure": {"cell": {"a": 5.812, "c": 20.51}, "sites": [["Ba", "4f", 0.2408, 0.2408, 0], ["Pr", "8j", 0.2278, 0.2278, 0.1836], ["Sc", "8j", 0.2436, 0.2436, 0.3996], ["O", "4e", 0, 0, 0.0939], ["O", "4e", 0, 0, 0.3736], ["O", "4g", 0.283, 0.717, 0], ["O", "8h", 0, 0.5, 0.1116], ["O", "8j", 0.3087, 0.3087, 0.2918]], "relaxed_in": "r²SCAN", "starting_structure": "a calculated one from the Materials Project"}, "values": {"host_band_gap_eV": 5.18, "stable_charges": [1, 0], "further_charges_may_be_stable": true, "transition_levels": [{"charges": "+1/0", "above_valence_band_eV": null, "below_conduction_band_eV": null}], "formation_energy_with_fermi_level_at_valence_band_top_eV": {"+1": -4.06, "0": null}, "formation_energy_with_fermi_level_in_mid_gap_eV": -1.47, "growth_for_these_energies": {"favours_the_defect": "most", "chemical_potentials_from_elements_at_0_K_eV": {"Zr": -0.17, "Sc": -1.08}, "in_equilibrium_with": ["elemental Pr", "solid PrScO₃ from the Materials Project", "solid Pr₂O₃ from the Materials Project", "solid BaZrO₃ from the Materials Project"]}}, "ground_state": {"method": "r²SCAN", "program": "our DFT code", "energy_above_hull_meV_per_atom": 0, "magnetic_order_without_4f_moments": "none"}, "notes_on_the_results": {"notes": ["The level (+1/0) isn't settled: at a charge of 0, the search for a trapped electron found only one that has at most a quarter of its orbital on any one atom, and whose depth this method can't give. It isn't known whether the defect can turn negative.", "At a charge of +1, it has 6 O at 2.05 to 2.24 Å, where Sc had 6 O at 2.07 to 2.27 Å.", "Where Zr has a partly filled d or f shell, its levels are less sure, since r²SCAN misplaces such a shell. At a charge of −1 the extra electrons spread widely from each of the search's usual starting structures that settled in PBEsol, whose conduction band lies too low. So four distorted starting structures were relaxed again at a k-point where that band lies 0.49 eV higher. None gave a settled structure with those electrons localised in the gap. A DX centre isn't ruled out.", "These further numbers aren't settled. A state at a charge of 0 isn't counted, since a carrier might trap itself more deeply. If it is counted, then by r²SCAN's own states, at +1, 0 and −1, (+1/0) lies 0.06 eV inside the conduction band. A carrier in a wide orbital is counted from its band edge there, and moves with it from r²SCAN to HSE06. The energy of an electron in a wide orbital depends on the cell. At its one k-point, the perfect crystal's lowest empty level lies 0.21 eV above the conduction-band bottom. At a charge of 0 the search for a trapped electron found one that is bound by 0.29 eV, but only 19% of it lies on its leading atom. The distortion that traps the electron costs 0.36 eV, so that its light would peak at 4.52 eV.", "These numbers aren't settled, and are only for information. With the Fermi level at the valence-band top, the formation energy came out at 1.09 eV or less at a charge of 0. A bound isn't a run's energy, but that of the next charge with a weakly bound carrier added.", "With the Fermi level at the valence-band top, the formation energy is 6.55 eV at a charge of −1. By these runs that charge is never stable, and in a larger cell the defect may not keep it.", "O₂ is taken as no richer than at 1000 K and 1 bar, and all else is at 0 K. With the Fermi level less than 4.06 eV above the valence-band top its energy is below zero, so it would form until it had pushed the Fermi level back.", "Only the nearest neighbours are listed, so longer bonds may be left out. HSE06 often makes so wide a gap too narrow, by a few tenths of an eV or, in the widest, by over 2 eV, so levels may lie further from one edge or both than is given, and one just inside the true gap may be missed. The edges' error also passes into the formation energies of charged states, and of those with a shallow or localised carrier."], "on_the_method": {"known_error": "Twenty donors' levels were 0.15 eV from measured ones on average, but the seven deeper than 0.1 eV were 0.4 off and the worst 1.4; formation energies were 0.5 eV off for Schottky and Frenkel pairs, nearly all in halides, and a like calculation of neutral oxygen vacancies was 0.8 eV off."}}, "run_times": {"this_property": ["Our DFT code, r²SCAN single point (48 atoms, 16 k-points): 26 s on 4 vCPUs (AMD EPYC).", "Our DFT code, HSE06 single point with band energies (48 atoms, 16 k-points, bands at 1 k-point): 3.0 min on 32 vCPUs (Intel Xeon).", "Our DFT code, r²SCAN single point with band energies (48 atoms, 36 k-points, bands at 4 k-points): 16 s on 16 vCPUs (AMD EPYC).", "Our DFT code, r²SCAN DFPT Γ-point phonons, permittivity and Born charges with their ground state (48 atoms, 16 k-points, 16-point k-mesh for the field's response in a reduced basis): 40 min on 16 vCPUs (AMD EPYC).", "pydefect, finite-size charge corrections, 18 runs: 2 to 21 s each on 4 vCPUs, summing to 2.1 min.", "Its runs, timed or not, include those on the perfect crystal, and any on an element, but not those behind its hull of competing phases."]}}